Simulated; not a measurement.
{"formula": "CaAl2GeO6", "space_group": "R-3", "property": "orbital make-up of the electronic states", "method": {"name": "r²SCAN, with Löwdin's projections of the states", "program": "our DFT code", "known_error": "In our tests on 61 crystals, our DFT code and VASP agreed within 0.05 eV on a centre and 1 point on a share nine times in ten, but another choice of orbitals often changes a share by 10 to 60% of itself, and typically moves a centre by 0.1 eV, or by 0.3 for an early metal's d and 0.7 for a metal's p."}, "notes": ["Our DFT code projects the states on free atoms' orbitals, made orthogonal by Löwdin's method, and our own script averages over energy, so counts and shares are approximate.", "A shell's centre is the mean energy of the middle 80% of its filled states, over all its element's atoms, and its marks are the means around their 10% and 90% points. Its count includes its share of the bonds, so a formally empty shell has one too.", "What a shell has below the lowest energy that is counted, as in the 2s bands of N, O and F, is left out, so its count can be short.", "Energies are from the valence-band top, and states are counted down to −12 eV, or −17 for Ge 4s. A shell may have gaps between its marks, so its centre is a mean and needn't be a level. Weight in a distant band can pull a mark far out, and the centre too.", "The shares of the highest filled and the lowest empty state are means over any states that are degenerate with them. Those within 0.3 eV can differ, since a flatter band nearby can outweigh that state.", "The empty d shell of Ca is projected on for the shares, and not for the counts.", "The d shell of Ca is wide enough to take in part of the neighbours' states, so its weight in the filled states can be too high.", "The remaining notes are on the crystal's structure and ground state.", "The gap in r²SCAN is typically 20 to 30% too narrow, by our tests."], "caution": "Some of these results are doubtful; see the notes after them.", "values": {"filled_shells": {"Al 3p": {"electrons_per_atom": 0.6, "centre_eV": -3.13, "lower_mark_eV": -4.8, "upper_mark_eV": -1.3}, "Ge 4s": {"electrons_per_atom": 0.6, "centre_eV": -6.83, "lower_mark_eV": -6.9, "upper_mark_eV": -5.3}, "Ge 4p": {"electrons_per_atom": 1.0, "centre_eV": -3.9, "lower_mark_eV": -4.8, "upper_mark_eV": -1.9}, "O 2p": {"electrons_per_atom": 5.1, "centre_eV": -2.02, "lower_mark_eV": -4.9, "upper_mark_eV": -0.3}}, "shares_within_0.3_eV_of_the_valence_band_top_percent": {"O 2p": 97, "Ca 3d": 1, "Al 3p": 1, "the rest": 2}, "shares_within_0.3_eV_of_the_conduction_band_bottom_percent": {"Ge 4s": 13, "O 2p": 9, "Ca 3d": 5, "Al 3p": 2, "the rest": 71}, "shares_of_the_highest_filled_state_percent": {"O 2p": 98, "the rest": 2}, "shares_of_the_lowest_empty_state_percent": {"Ge 4s": 12, "O 2p": 7, "Ca 3d": 4, "Al 3p": 1, "the rest": 76}}, "structure": {"cell": {"a": 4.883, "c": 16.606}, "sites": [["Ca", "3a", 0, 0, 0], ["Al", "6c", 0, 0, 0.177], ["Ge", "3b", 0, 0, 0.5], ["O", "18f", 0.0049, 0.3449, 0.7737]], "relaxed_in": "r²SCAN", "starting_structure": "a calculated one from the Open Quantum Materials Database"}, "ground_state": {"method": "r²SCAN", "program": "our DFT code", "energy_above_hull_meV_per_atom": 75, "magnetic_order": "none"}, "notes_on_the_results": {"notes": ["The rest of the states lies in shells that aren't named, such as most elements' outer s, or in no orbital, as between the atoms. At the conduction-band bottom it is so large that the named shells are a poor description. Most metals' empty p shells aren't projected on, so their neighbours' counts and shares take in part of that weight."]}, "run_times": {"this_property": ["Our DFT code, r²SCAN single point with density of states, 2 runs (10 atoms, 6×6×6 k-mesh, 14×14×14 k-mesh for the density of states): 11 to 13 s each on 16 vCPUs (AMD EPYC).", "Of these, the runs added for the analysis of the shells (methods run: r²SCAN) used 3.5 vCPU-minutes.", "Of these, the runs added for the analysis of the band edges (methods run: r²SCAN) used 2.9 vCPU-minutes.", "A calculation may also rest on runs that weren't added for it."]}}